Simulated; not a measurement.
{"formula": "Zr2Fe3Co", "space_group": "R-3m", "property": "electric field gradients and quadrupole couplings", "method": {"name": "r²SCAN", "program": "dft", "known_error": "In our tests on 74 crystals, none a known magnet or with a U, 83 quadrupole couplings lay typically 10% from the measured ones, but small ones can be far off, and in four salts with nearly degenerate d orbitals Fe's Mössbauer splittings were mostly 1.6 to 3 times too large."}, "notes": ["The gradients are for atoms at rest. Vzz is the tensor's principal value of largest size. A coupling is the size of eQVzz/h, for the isotope's tabulated quadrupole moment Q (Stone, IAEA, INDC(NDS)-0833, 2021).", "The gradients are those of the magnetic state, whose order, uneven filling of the orbitals or slight distortion can give a site a gradient or an asymmetry that the structure's symmetry forbids. Where it makes a site's atoms differ, the largest is given. An NQR line leaves out the hyperfine field of that order, which would split it.", "The remaining notes are on the crystal's structure and ground state.", "r²SCAN puts the magnetic metals Cr, Fe and Co too low in energy beside many of their compounds, so one that has been made can seem unstable, most of all where that element is among its competing phases.", "r²SCAN can give a metal moments that are too large, or that the real one lacks, and can choose the wrong order."], "caution": "Some of these results are doubtful; see the notes after them.", "structure": {"cell": {"a": 5.02, "c": 12.193}, "sites": [["Zr", "6c", 0, 0, 0.3747], ["Fe", "9d", 0.5, 0, 0.5], ["Co", "3a", 0, 0, 0]], "relaxed_in": "r²SCAN", "starting_structure": "a calculated one from the Alexandria database"}, "values": {"sites": {"Zr": {"Vzz_1e21_V_per_m2": -1.02, "asymmetry": 0.0, "isotope": "91Zr", "quadrupole_coupling_size_MHz": 4.36, "highest_NQR_line_MHz": 1.31}, "Fe": {"Vzz_1e21_V_per_m2": -3.91, "asymmetry": 0.12}, "Co": {"Vzz_1e21_V_per_m2": -4.21, "asymmetry": 0.0, "Vzz_axis": "along c", "isotope": "59Co", "quadrupole_coupling_size_MHz": 42.8, "highest_NQR_line_MHz": 9.16}}}, "ground_state": {"method": "r²SCAN", "program": "dft", "energy_above_hull_meV_per_atom": 24, "magnetic_order": "ferrimagnetic"}, "notes_on_the_results": {"notes": ["By Löwdin's projections, Co's d orbitals hold 7.75 electrons, and dxy + dx²−y² − (dxz + dyz)/2 − dz² is 0.00, with z along the axis of Vzz. These counts move charge from anions to cations, so they compare only between sites with like neighbours, and to about 0.03 electron. A positive imbalance makes Vzz more positive, but uneven p orbitals, which aren't counted, often outweigh it.", "At Zr and Fe, a coarser mesh of k-points may change the gradient by up to a quarter, or by 0.04 × 10²¹ V/m² where it is small."]}, "run_times": {"this_property": ["r²SCAN single point with electric field gradients, 2 runs (6 atoms, spin-polarised): 28 s (13×13×13 k-mesh) and 62 s (17×17×17 k-mesh) on 16 vCPUs (AMD EPYC).", "r²SCAN single point (6 atoms, 1,024 k-points, spin-polarised): 71 s on 4 vCPUs (AMD EPYC).", "Together these used 29 vCPU-minutes."]}}